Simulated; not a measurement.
{"formula": "Si", "space_group": "Ia-3", "property": "band gap", "method": {"name": "HSE06, without phonons or spin–orbit coupling", "program": "dft", "known_error": "In our tests HSE06 closed several narrow gaps, of up to 0.3 eV, and an optical one of 0.75 eV. A zero can also be false where the real crystal has a lower symmetry."}, "caution": "The crystal's structure or ground state is in some doubt; see the notes after the results.", "values": {"band_gap_eV": 0.0}, "measured": ["Measured: band gap 0.03 eV (far-infrared transmission)."], "structure": {"cell": {"a": 6.647}, "sites": [["Si", "16c", 0.1007, 0.1007, 0.1007]], "relaxed_in": "r²SCAN", "starting_structure": "a calculated one from the Materials Project"}, "ground_state": {"method": "r²SCAN", "program": "dft", "energy_above_hull_meV_per_atom": 186, "band_gap_eV": 0.0, "magnetic_order": "none"}, "notes_on_the_results": {"notes": ["The bands touch, cross or nearly do, so any gap is under 0.05 eV.", "The band edges aren't followed once the gap has closed, so how far the bands overlap or have crossed is unknown.", "The remaining notes are on the crystal's structure and ground state.", "Another structure of this formula, a measured one (COD 4104917) in space group Fd-3m, lies 186 meV per atom below the crystal.", "The ground state's bands, in r²SCAN, touch or overlap only slightly, and that functional can close a real gap."]}, "run_times": {"this_property": ["HSE06 single point with band energies (8 atoms, 5×5×5 k-mesh, bands at 3 k-points): 12 s on 16 vCPUs (AMD EPYC)."]}}